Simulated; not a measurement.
{"formula": "TiRuZn", "space_group": "I4mm", "property": "Bader charges", "method": {"name": "r²SCAN, with Bader's analysis of the density", "program": "our DFT code", "known_error": "In our tests on over 100 crystals, our DFT code's and VASP's mean charges of an element differed by 0.01 e in the median, and by about 0.3 e at most, in perchlorates, where our DFT code's match a calculation with all the electrons."}, "notes": ["A Bader charge is not an oxidation state: in a salt it's usually smaller, and in an alloy it also counts how the atoms share the space.", "Our own script averages the atoms' charges, and gives any maximum of the density on a bond between two like atoms of a non-metal or metalloid to those atoms.", "The remaining notes are on the crystal's structure and ground state.", "In an intermetallic compound, boride, carbide or silicide of a transition metal, the gap in r²SCAN can be too wide as well as too narrow."], "values": {"mean_charges_e": {"Ti": 1.39, "Ru": -1.2, "Zn": -0.2}, "mean_basin_volumes_Å3": {"Ti": 9.7, "Ru": 19.5, "Zn": 13.9}}, "structure": {"cell": {"a": 3.178, "c": 8.524}, "sites": [["Ti", "2a", 0, 0, 0], ["Ru", "2a", 0, 0, 0.351], ["Zn", "2a", 0, 0, 0.6798]], "relaxed_in": "r²SCAN", "starting_structure": "a calculated one from the Alexandria database"}, "ground_state": {"method": "r²SCAN", "program": "our DFT code", "energy_above_hull_meV_per_atom": 68, "magnetic_order": "none"}, "run_times": {"this_property": ["Our DFT code, r²SCAN single point with Bader charges (3 atoms, 864 k-points): 9 s on 4 vCPUs (AMD EPYC)."]}}